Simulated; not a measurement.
{"formula": "C24H30N8O6S2", "space_group": "P-1", "property": "effective masses", "method": {"name": "r²SCAN+rVV10 without spin–orbit coupling or phonons, as the bare bands' conductivity masses, averaged over each edge's carriers at 300 K", "program": "The DFT code and BoltzTraP2 26.3.1"}, "notes": ["A carrier's mass is the harmonic mean over directions.", "The distance to the next band is the least at one k-point, among the states within 0.1 eV of the edge.", "A density-of-states mass gives the effective density of states at 300 K, and can lie under the conductivity mass where a band isn't parabolic.", "Values are capped at 50 mₑ. A heavier mass is only rough, and the interpolation's noise can make it far too light.", "Coordinates of k are in the reciprocal axes of the conventional cell."], "caution": "The crystal's structure or ground state is in some doubt; see the notes after the results.", "structure": {"cell": {"a": 6.119, "b": 7.272, "c": 15.337, "alpha": 93.8, "beta": 96.7, "gamma": 98.05}, "sites": [["C", "2i", 0.0295, 0.1276, 0.2495], ["C", "2i", 0.0602, 0.0712, 0.1646], ["C", "2i", 0.1049, 0.9163, 0.9052], ["C", "2i", 0.1662, 0.8042, 0.7353], ["C", "2i", 0.1604, 0.5913, 0.1899], ["C", "2i", 0.2834, 0.4419, 0.016], ["C", "2i", 0.3, 0.8472, 0.8895], ["C", "2i", 0.3308, 0.7901, 0.8042], ["C", "2i", 0.3571, 0.3781, 0.9392], ["C", "2i", 0.3562, 0.6393, 0.1606], ["C", "2i", 0.425, 0.566, 0.0788], ["C", "2i", 0.4466, 0.7448, 0.4096], ["H", "2i", 0.0305, 0.488, 0.1539], ["H", "2i", 0.1553, 0.1184, 0.3042], ["H", "2i", 0.1135, 0.3954, 0.0269], ["H", "2i", 0.1236, 0.6551, 0.2513], ["H", "2i", 0.1931, 0.8653, 0.4502], ["H", "2i", 0.2083, 0.0147, 0.151], ["H", "2i", 0.1875, 0.5379, 0.4122], ["H", "2i", 0.2438, 0.2834, 0.8912], ["H", "2i", 0.253, 0.3249, 0.6092], ["H", "2i", 0.258, 0.0862, 0.5918], ["H", "2i", 0.3985, 1.0145, 0.4105], ["H", "2i", 0.4256, 0.8393, 0.9446], ["H", "2i", 0.4454, 0.4645, 0.4095], ["H", "2i", 0.4806, 0.7352, 0.7911], ["H", "2i", 0.4803, 0.743, 0.2004], ["O", "2i", 0.0741, 0.8389, 0.5686], ["O", "2i", 0.112, 0.5288, 0.6142], ["O", "2i", 0.4406, 0.7614, 0.6212], ["N", "2i", 0.0902, 0.9723, 0.9937], ["N", "2i", 0.3227, 0.8824, 0.4146], ["N", "2i", 0.356, 0.5709, 0.4169], ["N", "2i", 0.3422, 0.2174, 0.6051], ["S", "2i", 0.2007, 0.7282, 0.6265]], "relaxed_in": "r²SCAN+rVV10", "starting_structure": "a measured one from the Crystallography Open Database"}, "values": {"electron_mass_mₑ": 15, "electron_masses_by_direction_mₑ": {"at 5° from a": 6.0, "at 3° from b": 26, "normal to the ab plane": "over 50"}, "electron_density_of_states_mass_mₑ": 7.0, "effective_density_of_conduction_states_at_300_K_per_cm3": 4.7e+20, "conduction_bottom_at": "zone-boundary point k = (0.5, 0, −0.5)", "distance_to_the_next_conduction_band_eV": 1.23, "hole_mass_mₑ": 21, "hole_masses_by_direction_mₑ": {"at 3° from a": 8.5, "at 6° from the normal to the ac plane": 40, "normal to the ab plane": "over 50"}, "hole_density_of_states_mass_mₑ": 10, "effective_density_of_valence_states_at_300_K_per_cm3": 8.1e+20, "valence_top_at": "zone-boundary point k = (0.5, 0, −0.5)", "distance_to_the_next_valence_band_eV": 0.27}, "ground_state": {"method": "r²SCAN+rVV10", "program": "dft", "energy_above_hull_meV_per_atom": 192, "magnetic_order": "none"}, "notes_on_the_results": {"notes": ["Electrons, whose edge lies at the zone-boundary point k = (0.5, 0, −0.5): 6.05 mₑ at 5° from a, 25.9 at 3° from b and 870 normal to the ab plane, with a harmonic mean of 14.6. Their density-of-states mass, with all bands and valleys, is 7.04 mₑ. At the edge's own wavevector, the next band lies 1.33 eV higher. Among the states within 0.1 eV of the edge, that vertical distance falls to about 1.23 eV.", "Holes, whose edge lies at the zone-boundary point k = (0.5, 0, −0.5): 8.49 mₑ at 3° from a, 39.8 at 6° from the normal to the ac plane and 540 normal to the ab plane, with a harmonic mean of 20.7. Their density-of-states mass, with all bands and valleys, is 10.1 mₑ. At the edge's own wavevector, the next band lies 0.33 eV lower. Among the states within 0.1 eV of the edge, that vertical distance falls to about 0.27 eV.", "The remaining notes are on the crystal's structure and ground state.", "In our tests on crystals of molecules, so narrow a gap in r²SCAN+rVV10 was typically 25 to 40% narrower than HSE06's, which may itself be too narrow."], "on_the_method": {"known_error": "We have no test on crystals of molecules or on bands as narrow as its electrons' and holes', whose masses depend strongly on the functional, and whose real carriers often hop as small polarons."}}, "run_times": {"this_property": ["r²SCAN+rVV10 single point with band energies, 4 runs (70 atoms, 16 k-points): from 21 s (bands at 43 k-points) to 2.2 min (bands at 320 k-points) on 16 vCPUs (Intel Xeon), summing to 4.8 min.", "BoltzTraP2, band interpolation and Boltzmann transport (70 atoms, 3 bands, 129 irreducible k-points): 2 s on 4 vCPUs (AMD EPYC).", "Together these used 76 vCPU-minutes."]}}